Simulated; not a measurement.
{"formula": "Sr4Te3Se", "space_group": "P2/c", "property": "surface energy and band edges", "of": {"face": "(0 1 0)", "termination": "Sr2TeSe, with Sr2Te2 at 2.32 Å beneath it as cut"}, "method": {"name": "r²SCAN+rVV10 on a slab, with HSE06 for the band edges that are marked so", "program": "dft", "known_error": "In our tests on ten faces, ionisation energies were on average 0.4 eV off in HSE06 and 0.8 in r²SCAN, and up to 1.1 and 1.7 too low (MgO), and seven faces' affinities 0.3 and 0.4 eV off on average, and up to 0.9 and 1.2; the surface energy is untested."}, "notes": ["The band edges are the crystal's own, and leave out the face's states in the gap.", "The cut breaks 6.6 Sr–Se (3.20 Å) and 6.6 Sr–Te (3.27 Å) bonds per nm², for the two new faces together.", "The slab is bare and stoichiometric. A learned potential (PET-OMat) chose its cut and starting positions, from which r²SCAN+rVV10 relaxed it, with its middle held. A reconstruction may have been missed.", "The remaining notes are on the crystal's structure and ground state.", "The gap in r²SCAN+rVV10 is typically 20 to 30% too narrow, by our tests.", "With spin–orbit coupling a gap in r²SCAN+rVV10 is usually too narrow, so it needn't be nearer the real one than the gap without."], "structure": {"cell": {"a": 8.043, "b": 9.288, "c": 8.033, "beta": 109.49}, "sites": [["Sr", "4g", 0.2538, 0.132, 0.0073], ["Sr", "4g", 0.2621, 0.3814, 0.4977], ["Te", "2e", 0, 0.1258, 0.25], ["Te", "2e", 0, 0.624, 0.25], ["Te", "2f", 0.5, 0.8739, 0.25], ["Se", "2f", 0.5, 0.3772, 0.25]], "relaxed_in": "r²SCAN+rVV10", "starting_structure": "a calculated one from the Alexandria database", "slab": {"atoms": 48, "thickness_A": 27.9, "surface_cell": {"a": 8.03, "b": 8.04, "gamma": 109.5}}}, "values": {"surface_energy_J_per_m2": 0.81, "ionisation_energy_eV": 4.54, "electron_affinity_eV": 2.42, "ionisation_energy_hse06_eV": 4.75, "electron_affinity_hse06_eV": 2.25, "gap_at_face_eV": 1.88, "filled_surface_states_above_valence_top_eV": 0.24, "tensile_surface_stress_averaged_over_directions_N_per_m": 0.5, "outer_atoms_move_out_from_slab_middle_A": {"Te": 0.21, "Se": -0.17, "Sr": -0.2}}, "ground_state": {"method": "r²SCAN+rVV10", "program": "dft", "energy_above_hull_meV_per_atom": 16, "magnetic_order": "none"}, "notes_on_the_results": {"notes": ["The values leave out spin–orbit coupling, which takes the crystal's gap from 2.12 to 1.88 eV, and can move both band edges.", "Another cut of this face gives 0.75 J/m²."]}, "run_times": {"this_property": ["The learned potential PET-OMat, first guess at the structure, which DFT may not use (16 atoms): 10 s on 4 vCPUs (AMD EPYC).", "The learned potential PET-OMat, screening and relaxations of candidate slabs, 3 runs (at most 128 atoms): from 24 s (1 face) to 4.1 min (16 faces) on 16 vCPUs, summing to 5.3 min.", "r²SCAN+rVV10 relaxation in a fixed cell, 8 runs (4 k-points, cell with vacuum): from 18 s (48 atoms, 4 steps) to 6.8 min (96 atoms, 5 steps) on 16 vCPUs, summing to 11 min.", "r²SCAN+rVV10 single point, 10 runs (cell with vacuum): from 13 s (32 atoms, 9 k-points) to 75 s (48 atoms, 9 k-points) on 16 vCPUs, summing to 5.1 min.", "r²SCAN+rVV10 single point, 5 runs: from 26 s (16 atoms, 3×3×3 k-mesh) to 58 s (32 atoms, 4 k-points, cell with vacuum) on 4 vCPUs (Intel Xeon), summing to 3.2 min.", "r²SCAN+rVV10 single point with band energies, 4 runs (cell with vacuum): from 38 s (48 atoms, 9 k-points, bands at 20 k-points) to 14 min (96 atoms, 4 k-points, bands at 14 k-points) on 16 vCPUs, summing to 19 min.", "r²SCAN+rVV10 single point with band energies (16 atoms, 20 k-points, bands at 1 k-point): 24 s on 4 vCPUs (Intel Xeon).", "HSE06 single point with band energies (16 atoms, 20 k-points, bands at 2 k-points): 40 s on 32 vCPUs (Intel Xeon).", "HSE06 single point, 4 runs (cell with vacuum): from 33 s to 1.7 min (both of those: 32 atoms, 4 k-points) on 16 vCPUs, summing to 4.3 min.", "Together these used 13 vCPU-hours.", "These runs were for 4 cuts of its faces together."]}}